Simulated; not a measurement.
{"formula": "BaAl4O7", "space_group": "Pmn2_1", "property": "vacancy", "of": {"defect": "O vacancy", "site": ["O", "4b", 0.1324, 0.735, 0.8288], "charge": 0}, "method": {"name": "r²SCAN supercell, relaxed in a fixed cell", "program": "dft", "known_error": "In 25 pure metals the vacancy's energy was 0.3 eV from the measured one on average and up to 1.1 eV off, and O's in twelve oxides 0.8 eV and up to 1.9; no alloy or metallic compound was checked, and of magnetic compounds only two oxides, whose O vacancies were 0.3 and 0.9 eV too high."}, "notes": ["It is in a supercell of 96 atoms that repeats every 10.3 Å.", "In the compound the chemical potential of O is at most its element's, and wherever it is lower, the vacancy costs less by as much.", "Only the neutral defect was calculated, though in a crystal with a gap a charged one may cost less.", "An element's sites are numbered in the order in which the structure lists them.", "The remaining notes are on the crystal's structure and ground state.", "The gap in r²SCAN is typically 20 to 30% too narrow, by our tests."], "caution": "The crystal's structure or ground state is in some doubt; see the notes after the results.", "values": {"formation_energy_with_its_atom_put_in_its_element_eV": 6.2, "the_same_with_no_atom_moved_eV": 6.61, "element_as": "O₂ molecules", "change_of_net_moment_muB": 0.0}, "structure": {"cell": {"a": 12.823, "b": 5.151, "c": 4.902}, "sites": [["Ba", "2a", 0, 0.1774, 0], ["Al", "4b", 0.1188, 0.6794, 0.4802], ["Al", "4b", 0.2495, 0.1781, 0.4708], ["O", "2a", 0, 0.7966, 0.3668], ["O", "4b", 0.1324, 0.735, 0.8288], ["O", "4b", 0.1365, 0.3515, 0.4076], ["O", "4b", 0.2232, 0.8641, 0.3259]], "relaxed_in": "r²SCAN", "starting_structure": "a calculated one from the Alexandria database"}, "ground_state": {"method": "r²SCAN", "program": "dft", "energy_above_hull_meV_per_atom": 38, "magnetic_order": "none"}, "notes_on_the_results": {"notes": ["Of the sites that DFT relaxed, the cheapest is O2.", "Relaxing moves the nearest atoms: 2 Al by 0.16 Å inwards on average.", "The crystal's gap in r²SCAN is 5.08 eV, and the vacancy leaves 2.0 electrons in it, about 1.9 eV above the valence band.", "A learned potential (PET-OMat) gave DFT its first guesses, and found no other low minimum by pushing the atoms around this vacancy. Also relaxed: O3, 0.04 eV higher (its largest move is O's 0.25 Å and its highest filled level lies about 1.7 eV above the valence band); O1, 0.11 eV higher (its largest move is Ba's 0.25 Å and its highest filled level lies about 1.9 eV above the valence band); O4, 0.73 eV higher (its largest move is O's 0.19 Å and its highest filled level lies about 1.4 eV above the valence band).", "The remaining notes are on the crystal's structure and ground state.", "Another structure of this formula, one built by analogy with a form of SrAl₄O₇, in space group C2/c, lies 21 meV per atom below the crystal."]}, "run_times": {"this_property": ["The learned potential PET-OMat, relaxations of a supercell with a vacancy (95 atoms, 4 defect positions): 2.3 min on 16 vCPUs (AMD EPYC).", "r²SCAN relaxation in a fixed cell, 5 runs (6 k-points, 6 steps): from 27 s to 36 s (both of those: 95 atoms) on 16 vCPUs (AMD EPYC), summing to 2.6 min.", "r²SCAN single point, 15 runs (95 atoms): from 16 s (6 k-points) to 56 s (3×3×3 k-mesh) on 16 vCPUs (AMD EPYC), summing to 8.4 min.", "r²SCAN single point, 2 runs (24 atoms): 17 s (24 k-points) and 36 s (108 k-points) on 4 vCPUs (AMD EPYC).", "Together these used 3.6 vCPU-hours.", "Its runs, timed or not, include those on the perfect crystal, but not any shared ones behind its element's energy."]}}